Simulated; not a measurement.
{"material": "amorphous SiO₂/largely crystalline HfO₂ with an oxide layer of 50% Ba and 50% In", "family": "dipole layers between amorphous silica and largely crystalline hafnia", "design": {"dopant": "In", "codopant": "Ba", "share": 50}, "added_cations_1e14_per_cm2": {"Ba": 3.63, "In": 3.63}, "method": "Learned potentials made this structure. NEP89 quenched the two films, and PET-MAD relaxed them, and then, with every mass set to 25 u, melted the middle of the stack at 5000 K, held it at 3200 K for 4.5 ps, cooled it to 1400 K in 9 ps and then to 100 K, and relaxed it. r²SCAN at 500 eV (PAW, Γ point, dipole correction) then relaxed it for up to 12 steps, towards 0.12 eV/Å. Atoms tagged 0 stayed where the potentials put them, and those tagged 2 moved as one body. The undoped stacks' and crystalline oxides' values were calculated beforehand in the DFT code, with the same PAW files. A threshold shift is the vacuum step of a blank, which is the same stack with a layer of HfO₂, less this stack's.", "check_against_measurements": "This method missed its check: for six elements, differences between mean shifts were 0.32 V off, where 0.25 was allowed and predicting no change gives 0.44. That supports a large change's direction, and not its size. The other quantities are unchecked. No measured shift was compared for Ba. No measured shift was compared for In.", "limits": "There is no silicon channel, gate metal or fixed charge, and the layer was put at the interface by hand. The potentials have no explicit long-range electrostatics. PET-MAD's energies favour large dipoles more than r²SCAN's do, so it probably exaggerates differences between layers. The slab's free faces can set its gap. The melt's height is fixed by an assumed volume for each oxide, which the added thickness mostly repeats.", "note": "This is one small glass. Its step scatters from glass to glass by 0.6 to 1.2 V, depending on the layer, so only the mean of many is a prediction. A state's shares are as the DFT code divides it among the atoms, and another division would give other shares.", "zero_of_the_shifts": "The blank only adds HfO₂ to HfO₂, which should shift nothing, yet its vacuum step lies 0.26 ± 0.05 V from that of the stack with no layer, for an unknown cause. So the zero of these shifts is unsure by about that much, and those from the blank were mostly more negative than the measured ones.", "threshold_shift_of_all_cells_V": {"mean": -0.942, "standard_error": 0.076, "cells": 127, "mean_from_the_stack_with_no_layer": -0.672}, "r2SCAN": {"vacuum_step_hafnia_less_silica_eV": 1.188, "slab_gap_eV": 1.061, "highest_filled_state_shares": {"O": 0.96, "Si": 0.0, "Hf": 0.04, "In": 0.0, "Ba": 0.0}, "lowest_empty_state_shares": {"O": 0.55, "Si": 0.06, "Hf": 0.01, "In": 0.36, "Ba": 0.02}, "threshold_shift_V": -2.157, "largest_force_left_eV_per_angstrom": 0.108, "dopants": {"Ba": {"effective_coordination_number": 4.13, "oxygen_bond_angstrom": 2.68, "share_of_its_oxygens_on_Si": 0.56, "share_of_its_oxygens_on_Hf": 0.56}, "In": {"effective_coordination_number": 4.04, "oxygen_bond_angstrom": 2.085, "share_of_its_oxygens_on_Si": 0.86, "share_of_its_oxygens_on_Hf": 0.14}}, "Si_O_Si_bridges": 39, "oxygens_on_one_Si": 18, "O_O_bonds": 0}, "structure_from_the_learned_potentials": {"cell_angstrom": [10.5, 10.5, 30.0], "elements": "O O O Si O O Si O O Si Si Si O O Si Si O Si O Si O Si Si Si O O Si O Si O O O Si Si O O Si O O Si O O Si O O O O O O O O O O Si O Si Si O O Si O O O O O O O O Si O O O O Hf Hf O O O O O O O O Hf Hf O O Hf O O O Hf O O O O Hf Hf O O O O Hf O Hf O O O Hf O Hf Hf O O O O O Hf Hf Hf O O O Hf Hf O O Hf O Hf O O O Hf O Hf O O O O Hf O Hf O O O O O In O O In In O Ba Ba O O Ba Ba O In", "tags": "011011110011110001000010000011011101011110111101000011001110011110001010212112212221211212111111112222111222212212111221122122111222221121122211111111111111111111", "positions_angstrom": [[9.99, 1.163, 5.624], [6.54, 1.263, 11.298], [6.154, 1.353, 14.7], [6.334, 0.602, 7.414], [10.414, 8.564, 9.593], [9.462, 3.134, 12.526], [7.316, 7.999, 15.733], [1.387, 1.906, 13.121], [8.33, 4.993, 8.117], [7.31, 4.896, 9.381], [0.108, 1.732, 9.539], [4.062, 8.828, 9.871], [7.213, 9.365, 11.009], [0.761, 2.816, 10.627], [10.016, 8.405, 8.005], [2.273, 7.023, 7.234], [2.165, 5.665, 6.336], [8.435, 4.3, 12.12], [5.89, 4.426, 8.7], [10.462, 2.546, 6.414], [2.137, 4.033, 8.406], [7.879, 7.685, 6.191], [0.602, 2.963, 12.255], [8.198, 4.75, 6.5], [9.816, 9.944, 7.504], [5.176, 10.099, 6.862], [4.969, 8.501, 7.084], [7.59, 0.715, 6.396], [6.297, 5.853, 13.685], [6.938, 6.346, 10.026], [8.616, 7.689, 7.629], [7.357, 4.62, 13.296], [0.554, 5.762, 11.894], [0.555, 8.69, 12.837], [2.608, 6.528, 8.759], [7.787, 4.002, 10.658], [9.007, 10.452, 6.179], [9.463, 8.811, 12.373], [3.553, 4.78, 10.59], [6.34, 0.034, 10.278], [1.144, 4.478, 12.686], [3.49, 7.952, 6.64], [5.251, 2.252, 15.81], [0.96, 7.098, 12.651], [9.246, 1.202, 10.169], [8.339, 1.149, 16.198], [8.546, 9.016, 5.427], [6.277, 8.4, 16.91], [6.987, 0.029, 8.779], [0.841, 7.789, 7.284], [8.214, 6.169, 5.657], [1.482, 3.083, 6.053], [2.57, 9.029, 9.317], [7.575, 0.517, 14.911], [6.249, 7.796, 6.346], [5.566, 3.624, 7.302], [2.347, 5.157, 9.567], [4.081, 7.942, 11.184], [1.187, 0.531, 9.514], [2.477, 4.132, 6.821], [10.492, 2.224, 7.996], [8.869, 7.476, 15.825], [6.202, 3.391, 16.539], [4.709, 10.305, 10.247], [4.046, 2.903, 14.875], [5.664, 2.043, 7.614], [4.088, 3.887, 6.673], [4.992, 8.235, 8.673], [1.217, 9.522, 10.028], [6.736, 4.058, 6.253], [0.976, 5.589, 10.363], [9.41, 3.754, 6.07], [3.609, 0.365, 22.559], [8.19, 0.374, 20.024], [2.197, 5.622, 23.044], [2.527, 5.782, 20.928], [0.957, 9.222, 14.264], [8.817, 2.123, 24.523], [8.819, 9.119, 24.525], [4.868, 9.418, 19.019], [1.082, 0.372, 22.758], [6.333, 3.873, 22.759], [0.76, 9.123, 24.57], [8.567, 5.679, 19.425], [10.113, 0.371, 24.151], [10.19, 4.621, 19.987], [2.357, 9.145, 20.815], [2.198, 9.122, 23.044], [7.27, 4.001, 18.877], [8.818, 5.623, 24.526], [4.702, 4.187, 19.184], [5.678, 5.244, 17.832], [7.823, 2.261, 20.979], [7.045, 9.441, 20.683], [7.316, 5.344, 20.965], [6.896, 1.254, 18.624], [3.441, 7.403, 20.311], [6.673, 8.267, 18.958], [8.861, 7.366, 22.566], [3.568, 9.12, 24.517], [8.861, 0.367, 22.568], [0.759, 2.123, 24.572], [1.502, 0.207, 19.901], [4.216, 5.702, 16.59], [9.88, 2.971, 20.867], [6.334, 0.374, 22.758], [3.608, 3.869, 22.561], [1.08, 3.872, 22.756], [4.861, 7.372, 24.145], [6.488, 6.919, 12.483], [7.449, 9.123, 23.051], [2.196, 2.123, 23.043], [1.001, 9.794, 18.052], [6.007, 2.122, 24.572], [10.291, 6.592, 18.093], [9.461, 2.033, 19.022], [9.258, 4.168, 16.827], [4.86, 0.371, 24.144], [10.113, 3.871, 24.15], [10.043, 5.879, 16.319], [5.164, 1.902, 20.613], [1.082, 7.371, 22.758], [6.334, 7.373, 22.76], [6.054, 3.615, 20.55], [4.861, 3.872, 24.145], [6.008, 5.621, 24.573], [8.576, 7.571, 19.843], [8.086, 2.594, 17.604], [5.235, 6.82, 19.31], [7.448, 2.123, 23.05], [3.566, 2.12, 24.514], [3.568, 5.623, 24.515], [0.761, 5.621, 24.57], [10.113, 7.371, 24.15], [1.124, 2.039, 20.858], [9.985, 8.615, 18.71], [3.61, 7.368, 22.559], [2.512, 7.225, 18.648], [8.349, 9.562, 18.259], [8.858, 3.87, 22.568], [7.448, 5.623, 23.052], [6.007, 9.124, 24.572], [4.82, 0.893, 18.93], [1.365, 5.416, 15.631], [10.051, 9.979, 20.221], [2.862, 1.212, 18.913], [9.358, 5.708, 11.915], [1.351, 9.488, 11.635], [8.543, 0.387, 11.855], [6.598, 6.647, 15.041], [4.756, 5.342, 13.453], [3.263, 4.861, 14.996], [4.965, 6.162, 11.142], [7.368, 6.363, 17.917], [4.109, 1.802, 12.363], [3.473, 8.5, 16.878], [4.665, 1.226, 16.888], [7.319, 9.397, 14.847], [2.087, 4.561, 18.844], [0.494, 0.811, 15.465], [8.69, 0.83, 13.783], [8.116, 7.575, 11.362]]}, "structure_after_r2SCAN": {"cell_angstrom": [10.5, 10.5, 30.0], "elements": "O O O Si O O Si O O Si Si Si O O Si Si O Si O Si O Si Si Si O O Si O Si O O O Si Si O O Si O O Si O O Si O O O O O O O O O O Si O Si Si O O Si O O O O O O O O Si O O O O Hf Hf O O O O O O O O Hf Hf O O Hf O O O Hf O O O O Hf Hf O O O O Hf O Hf O O O Hf O Hf Hf O O O O O Hf Hf Hf O O O Hf Hf O O Hf O Hf O O O Hf O Hf O O O O Hf O Hf O O O O O In O O In In O Ba Ba O O Ba Ba O In", "tags": "011011110011110001000010000011011101011110111101000011001110011110001010212112212221211212111111112222111222212212111221122122111222221121122211111111111111111111", "positions_angstrom": [[9.99, 1.163, 5.624], [6.602, 1.207, 11.301], [6.173, 0.765, 14.723], [6.334, 0.602, 7.414], [10.434, 8.547, 9.572], [9.46, 2.922, 12.462], [7.441, 7.46, 15.72], [1.427, 1.79, 13.095], [8.33, 4.993, 8.117], [7.31, 4.896, 9.381], [0.129, 1.662, 9.517], [4.086, 8.78, 9.904], [7.21, 9.28, 11.004], [0.767, 2.735, 10.596], [10.016, 8.405, 8.005], [2.273, 7.023, 7.234], [2.165, 5.665, 6.336], [8.444, 4.108, 12.058], [5.89, 4.426, 8.7], [10.462, 2.546, 6.414], [2.137, 4.033, 8.406], [7.879, 7.685, 6.191], [0.628, 2.833, 12.234], [8.198, 4.75, 6.5], [9.816, 9.944, 7.504], [5.176, 10.099, 6.862], [4.969, 8.501, 7.084], [7.59, 0.715, 6.396], [6.246, 5.465, 13.705], [6.936, 6.299, 10.096], [8.616, 7.689, 7.629], [7.325, 4.307, 13.207], [0.507, 5.649, 11.87], [0.541, 8.568, 12.808], [2.608, 6.528, 8.759], [7.83, 3.908, 10.566], [9.007, 10.452, 6.179], [9.462, 8.672, 12.329], [3.466, 4.764, 10.603], [6.369, -0.023, 10.295], [1.101, 4.363, 12.635], [3.49, 7.952, 6.64], [5.334, 1.648, 15.898], [0.967, 6.99, 12.575], [9.287, 1.067, 10.132], [8.382, 0.514, 16.236], [8.546, 9.016, 5.427], [6.508, 7.899, 16.953], [6.987, 0.029, 8.779], [0.841, 7.789, 7.284], [8.214, 6.169, 5.657], [1.482, 3.083, 6.053], [2.598, 8.987, 9.359], [7.626, -0.027, 14.919], [6.249, 7.796, 6.346], [5.566, 3.624, 7.302], [2.296, 5.157, 9.564], [4.131, 7.869, 11.198], [1.225, 0.48, 9.46], [2.477, 4.132, 6.821], [10.492, 2.224, 7.996], [8.948, 6.824, 15.685], [6.3, 2.77, 16.594], [4.736, 10.25, 10.284], [4.11, 2.356, 15.015], [5.664, 2.043, 7.614], [4.088, 3.887, 6.673], [4.992, 8.235, 8.673], [1.226, 9.485, 10.03], [6.736, 4.058, 6.253], [0.89, 5.529, 10.312], [9.41, 3.754, 6.07], [3.866, -0.304, 22.598], [8.427, -0.29, 20.102], [2.454, 4.953, 23.083], [2.762, 5.129, 20.958], [0.955, 9.07, 14.235], [9.075, 1.454, 24.563], [9.077, 8.45, 24.564], [5.061, 8.754, 19.094], [1.339, -0.296, 22.798], [6.59, 3.205, 22.798], [1.017, 8.454, 24.61], [8.715, 5.02, 19.43], [10.371, -0.297, 24.19], [10.356, 3.981, 19.969], [2.576, 8.484, 20.875], [2.455, 8.453, 23.083], [7.385, 3.351, 18.912], [9.076, 4.955, 24.565], [4.845, 3.552, 19.261], [5.814, 4.6, 17.898], [8.049, 1.609, 21.005], [7.257, 8.788, 20.693], [7.538, 4.671, 20.997], [7.077, 0.55, 18.687], [3.662, 6.764, 20.377], [6.884, 7.638, 18.975], [9.118, 6.698, 22.606], [3.825, 8.451, 24.556], [9.119, -0.301, 22.607], [1.016, 1.454, 24.611], [1.696, -0.452, 20.006], [4.302, 5.099, 16.699], [10.076, 2.35, 20.895], [6.591, -0.294, 22.798], [3.865, 3.2, 22.6], [1.337, 3.203, 22.795], [5.118, 6.703, 24.185], [6.381, 6.654, 12.59], [7.706, 8.454, 23.091], [2.453, 1.454, 23.083], [1.19, 9.18, 18.105], [6.264, 1.454, 24.611], [10.418, 5.939, 18.03], [9.64, 1.375, 19.018], [9.369, 3.46, 16.801], [5.118, -0.298, 24.183], [10.371, 3.203, 24.189], [10.07, 5.212, 16.298], [5.393, 1.246, 20.673], [1.34, 6.702, 22.797], [6.592, 6.705, 22.8], [6.195, 2.987, 20.642], [5.118, 3.203, 24.184], [6.265, 4.953, 24.612], [8.748, 6.902, 19.844], [8.2, 1.93, 17.698], [5.442, 6.18, 19.329], [7.705, 1.454, 23.09], [3.823, 1.451, 24.554], [3.825, 4.954, 24.555], [1.018, 4.952, 24.61], [10.37, 6.702, 24.189], [1.288, 1.387, 20.884], [10.223, 7.95, 18.778], [3.867, 6.699, 22.598], [2.661, 6.638, 18.733], [8.619, 8.915, 18.3], [9.116, 3.202, 22.607], [7.706, 4.954, 23.092], [6.265, 8.456, 24.611], [5.018, 0.227, 19.025], [1.392, 4.775, 15.596], [10.271, 9.283, 20.302], [3.068, 0.51, 19.002], [9.322, 5.55, 11.956], [1.319, 9.438, 11.633], [8.586, 0.335, 11.853], [6.564, 6.175, 15.085], [4.725, 4.913, 13.469], [3.335, 4.322, 15.118], [4.898, 6.033, 11.225], [7.537, 5.696, 17.88], [4.174, 1.553, 12.53], [3.616, 7.984, 17.003], [4.792, 0.587, 16.957], [7.442, 8.842, 14.778], [2.244, 4.012, 18.869], [0.505, 0.492, 15.646], [8.693, 0.478, 13.81], [7.994, 7.472, 11.552]]}, "run_times": ["melt and quench of 2 cells with the learned potential PET-MAD, 64 runs (162 atoms): 2,210 to 11,181 s each on 4 vCPUs (AMD EPYC, Intel Xeon).", "r²SCAN relaxation, 127 runs (162 atoms): 112 to 1,257 s each on 16 vCPUs (AMD EPYC, Intel Xeon).", "HSE06 single point, 4 runs (162 atoms): 539 to 985 s each on 16 vCPUs (AMD EPYC, Intel Xeon)."]}